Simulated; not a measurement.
{"film": "amorphous Ga–Zn oxide (Ga:Zn = 1:5)", "defect": "an oxygen vacancy", "method": "Plane-wave PAW DFT in VASP 6.6.1, with the potentials In_d, Ga_d_GW, Zn, O and H, at 450 eV, in a periodic amorphous cell of about 72 metal atoms, made self-consistent at the one k-point (¼, ¼, ¼). Each run begins with a rough one in PBEsol, which in a charged cell gives a BRMIX warning, as it starts from neutral atoms. Every run is a single point at a structure that r²SCAN relaxed in our DFT code, in a cell that a learned potential had quenched. A defect's structure is a minimum from a search about one site. It needn't be the lowest there, nor its charge the stable one. The cell has one defect for about 100 O, and a uniform background cancels any charge. Its O are matched to the perfect film's by the least movement, which also names any vacant site, and a distance from the defect is from the nearest of that site and its H. r²SCAN and LAK are meta-GGAs, and HSE06 is a screened hybrid. A shift is a core electron's binding energy, as XPS sees it, less its element's mean in the perfect cell. An initial-state shift has no hole, and is that of the depth of r²SCAN's 1s level, for the metals too. A shift with the hole comes from the cost in total energy of taking an electron from one atom's O 1s, In 3d, Ga 2p or Zn 2p shell and out of the cell, while the valence electrons relax, without spin, and the atoms and the other core electrons are held. That cost less the 1s level's depth is set against its mean over eight O, or two atoms of that metal, drawn at random from the perfect cell, and the difference is added to the initial-state shift. A defect's cell is aligned with the perfect one on the levels of the half of the atoms that lie furthest from the defect. The atoms described are any hydroxyl's O, the nearest metal to any H on metal and, where electrons are trapped, the nearby metal or pair of metals whose spheres gain most s electrons in r²SCAN. Beside an H, those must also match the metals that hold the electrons in our DFT code. If that leaves no O or no metal, the most changed one is added, which is that within 4 Å whose 1s level the defect moves most, up or down. In, Ga and Zn count as bonded to O within 2.65, 2.35 and 2.5 Å, and to H within 2.45, 2.2 and 2.25, and H to O within 1.3.", "film's_making": "The film is modelled by 7 cubic, periodic and stoichiometric cells of 150 atoms, with no surface and no hydrogen of their own. A learned potential cooled each from a melt, at 30 K/ps from 1,900 to 700 K, at no pressure. Most compositions were cooled more slowly, but those like this one then tend to crystallise. 1 more of this film's cells was dropped for beginning to crystallise. r²SCAN relaxed the cells to zero pressure, though a cube keeps a shear stress of about 1 GPa, and aged them: it put a vacancy (neutral, and +2) or a proton at each O, or a hydride beside each metal atom, relaxed, undid that and relaxed again, and kept any form that was over 0.04 eV lower with no O–O or metal–metal bond. A wider search can still find lower ones. A sputtered or ALD film isn't made so, and its structure may differ.", "known_errors": "An initial-state shift can have the wrong sign beside a defect: in our first 450 or so defects, r²SCAN's hole added 0.4 to 1.0 eV at a hydroxyl, and took 0.3 to 1.0 eV from a metal with trapped electrons, 0.2 ± 0.1 from a hydride's metal and 0.1 ± 0.2 from an O beside a vacancy. Beside a charged defect that was alone, with no free carriers, the shifts would be roughly 0.2 eV higher for each positive charge and lower for each negative one, which can be 100% of them, and that isn't added. The few drawn atoms leave the zero of the shifts with a hole unsure by about 0.04 eV, or 8% of a shift of 0.5 eV. In five defects' cells, a cutoff of 600 eV or four k-points moved r²SCAN's shifts by at most 0.01 eV, or 2% of their mean size. Between gases, such shifts were within about 5% of those of PySCF with all electrons, though each metal had only two or three gases. No larger cell was tried, and no second code has repeated a film.", "lab_check": "Against hydroxyls' measured O 1s shifts in eight crystalline hydroxides and oxyhydroxides, r²SCAN's were 14% (0.16 eV) off on average, mostly too small, which passes our bar of 25%. LAK's and HSE06's were 12% off. In amorphous InGaZnO₄, ZnGa₂O₄ and ZnAl₂O₄, seven separations of O 1s from a metal's line, less the same in that metal's own oxide, were 92% (0.23 eV) off in r²SCAN, which misses that bar, though the sources themselves scatter by 0.1 to 0.3 eV. The shifts of metal–metal bonds in GaSe and InSe had the right sign and were 33% too small, but are too few for a test. No shift at a vacancy or a hydride was checked.", "series": "XPS shifts: oxygen vacancies in amorphous Ga–Zn oxide (Ga:Zn = 1:5)", "cell": {"name": "cell 4, site 130", "atoms_with_no_defect": "Ga12 Zn60 O78", "side_Å": 12.46, "film's_density_g/cm³": 5.27}, "charge": "+2", "metals_about_the_vacant_site_in_the_perfect_film": "GaZn3", "atoms_within_4_Å_of_the_defect_or_described_below,_by_their_numbers_in_this_cell,_xyz_in_Å": "the vacant site: 0.00 0.00 0.00; Ga 6: -0.86 -1.74 0.55; Zn 18: 0.54 -0.33 -1.96; O 131: -0.29 -1.78 -1.28; O 81: 0.70 -1.75 1.50; Zn 52: 2.37 -0.90 0.42; O 114: -1.89 -0.74 1.69; O 106: 2.35 0.30 -1.20; Zn 70: -0.41 2.61 0.62; O 134: -2.22 2.20 -0.01; O 100: 0.48 1.30 -2.82; Ga 8: 1.76 2.12 -1.72; O 109: 1.26 3.00 -0.22; O 82: -0.40 2.12 2.48; O 74: 2.72 -0.26 2.19; Zn 17: -3.42 0.16 1.11; O 87: 2.37 -2.84 -0.31; O 119: -2.03 -3.13 0.37; Ga 11: 1.58 -1.42 3.18; Zn 56: 1.03 -3.33 -1.69", "atoms": [{"line": "O 1s of atom 131", "is": "the most changed O within 4 Å", "neighbours_(and_how_many_O_each_metal_has)": "Zn at 1.80 Å (3 O), Ga at 1.91 Å (4 O), Zn at 2.08 Å (4 O)", "from_the_defect_Å": 2.21, "in_the_perfect_film": "Zn at 1.84 Å (4 O), Zn at 1.92 Å (4 O), Zn at 1.92 Å (4 O)", "moved_from_there_Å": 1.12, "initial-state_shift_in_r²SCAN_eV": 0.87, "of_which_the_change_from_the_perfect_film_eV": 1.06, "shift_with_the_hole_eV": {"r²SCAN": 0.87, "LAK": 0.91, "HSE06": 0.96}}, {"line": "Zn 2p of atom 18", "is": "the most changed metal within 4 Å", "neighbours": "O at 1.80, 1.84 and 2.06 Å; nearest metal Ga at 2.75 Å", "from_the_defect_Å": 2.06, "in_the_perfect_film": "O at 1.84, 1.88, 1.96 and 2.46 Å; nearest metal Ga at 2.85 Å", "moved_from_there_Å": 0.36, "initial-state_shift_in_r²SCAN_eV": 1.68, "of_which_the_change_from_the_perfect_film_eV": 1.28, "shift_with_the_hole_eV": {"r²SCAN": 1.51, "LAK": 1.5, "HSE06": 1.61}}], "other_atoms_within_4_Å": {"columns": "the atom (and its neighbours), its distance from the defect in Å, its initial-state shift in r²SCAN, and the change in that from the perfect film, in eV", "rows": ["Ga 6 (4 O) 2.02 0.32 0.09", "O 81 (Ga2Zn2, was Ga2Zn) 2.41 0.14 0.23", "Zn 52 (4 O) 2.57 0.53 0.26", "O 114 (GaZn2, was GaZn3) 2.64 0.04 -0.26", "O 106 (GaZn3) 2.66 0.97 0.79", "Zn 70 (3 O, was 4 O) 2.71 0.57 0.80", "O 134 (GaZn2) 3.12 0.55 0.48", "O 100 (Ga2Zn) 3.14 0.59 0.46", "Ga 8 (4 O) 3.25 0.44 0.50", "O 109 (GaZn2) 3.26 0.24 0.41", "O 82 (Zn4) 3.28 -0.08 -0.01", "O 74 (GaZn2) 3.50 -0.35 -0.27", "Zn 17 (3 O) 3.60 0.33 -0.31", "O 87 (Zn4) 3.71 0.27 -0.11", "O 119 (Ga2Zn) 3.75 0.18 0.08", "Ga 11 (5 O, was 4 O) 3.82 0.26 0.17", "Zn 56 (4 O) 3.87 0.48 0.57"]}, "initial-state_shifts_in_r²SCAN_of_the_cell's_77_O": {"mean_change_from_the_perfect_film_of_the_11_within_4_Å_eV": 0.26, "greatest_eV": {"here": 0.97, "at_the_same_sites_in_the_perfect_film": 0.91}, "number_over_+0.8_eV": {"here": 2, "at_the_same_sites_in_the_perfect_film": 1}}, "rough_addition_to_the_shifts_beside_the_defect_if_it_were_alone,_with_no_background_or_free_carriers,_as_a_point_charge_in_the_film's_calculated_static_permittivity_eV": 0.48, "mean_seconds_for_one_hole_on_16_vCPUs,_with_the_last_two_starting_from_r²SCAN's_orbitals": {"the start in PBEsol": 186, "r²SCAN": 224, "LAK": 290, "HSE06": 1989}, "run_times": ["r²SCAN ground state, with core levels and field gradients, in VASP, 2 runs (149 to 150 atoms): 446 to 489 s each on 16 vCPUs (AMD EPYC, Intel Xeon).", "single points with a core hole in r²SCAN, then LAK, then HSE06, in VASP, 2 runs (149 atoms): 2,332 to 3,050 s each on 16 vCPUs (AMD EPYC, Intel Xeon).", "LAK ground state, with core levels and field gradients, in VASP (149 atoms): 638 s on 16 vCPUs (Intel Xeon).", "HSE06 ground state, with core levels and field gradients, in VASP (149 atoms): 2,633 s on 16 vCPUs (AMD EPYC)."]}